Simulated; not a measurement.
{"formula": "Rh2Pt3", "space_group": "I4/mmm", "property": "magnetic ordering temperature, exchange couplings and magnons", "method": {"name": "r²SCAN linear response, with a classical Monte Carlo", "program": "The DFT code and UppASD 6.0.2"}, "notes": ["The spins are turned slightly, with all the electrons free to relax, and the energy is mapped on E = −Σ J e·e over pairs of unit vectors, so a positive J favours parallel spins.", "The model leaves out anisotropy, which can hold a collinear order against a small gain.", "The Curie–Weiss temperature is much rougher than an ordering temperature, and can have the wrong sign where couplings compete.", "A coupling's neighbours are the number of such pairs that an atom of its first site has, on average.", "An element's sites are numbered as they come in the structure.", "The values leave out spin–orbit coupling.", "The remaining notes are on the crystal's structure and ground state.", "The magnetic orders were compared without spin–orbit coupling, which is strong on Rh, and can change which is lowest.", "r²SCAN can give a metal moments that are too large, or that the real one lacks, and can choose the wrong order."], "caution": "Some of these results are doubtful; see the notes after them.", "values": {"neel_temperature_K": null, "mean_field_temperature_K": null, "curie_weiss_temperature_K": 338, "model_keeps_the_order": false, "magnon_bandwidth_meV": null, "mean_spins_with_what_they_induce_μB": {"Rh": 1.24}, "chief_couplings": [{"pair": "Rh–Rh", "distance_Å": 2.74, "neighbours": 4, "spins": "parallel", "J_meV": 19.8}, {"pair": "Rh–Rh", "distance_Å": 3.88, "neighbours": 4, "spins": "parallel", "J_meV": 3.4}, {"pair": "Rh–Rh", "distance_Å": 3.88, "neighbours": 1, "spins": "opposed", "J_meV": -0.6}, {"pair": "Rh–Rh", "distance_Å": 4.75, "neighbours": 4, "spins": "opposed", "J_meV": 5.8}, {"pair": "Rh–Rh", "distance_Å": 5.49, "neighbours": 4, "spins": "opposed", "J_meV": -5.3}, {"pair": "Rh–Rh", "distance_Å": 5.49, "neighbours": 4, "spins": "parallel", "J_meV": -2.5}, {"pair": "Rh–Rh", "distance_Å": 6.14, "neighbours": 8, "spins": "parallel", "J_meV": 1.3}, {"pair": "Rh–Rh", "distance_Å": 8.23, "neighbours": 4, "spins": "parallel", "J_meV": -2.4}, {"pair": "Rh–Rh", "distance_Å": 8.29, "neighbours": 4, "spins": "opposed", "J_meV": -2.9}]}, "structure": {"cell": {"a": 2.744, "c": 19.56}, "sites": [["Rh", "4e", 0, 0, 0.4009], ["Pt", "2a", 0, 0, 0], ["Pt", "4e", 0, 0, 0.1976]], "relaxed_in": "r²SCAN", "starting_structure": "a calculated one from the Alexandria database"}, "ground_state": {"method": "r²SCAN", "program": "dft", "energy_above_hull_meV_per_atom": 4, "magnetic_order": "antiferromagnetic"}, "notes_on_the_results": {"notes": ["In this calculation it is a metal. The moment on Pt2 (0.19 μB) counts as induced, and not as a spin. Induced moments are by Hirshfeld's partitioning.", "All of one atom's couplings add up to: Rh +95.7 meV. In such a sum each counts as positive where it favours this order. The model fades them out between 12 and 24 Å, and each sum is of the faded ones, though the chief couplings are given whole. In the model, parallel spins lie 4.1 meV per spin above this order, with the structure held.", "Cooled in UppASD, the model ends in another collinear order, 3.9 meV per spin below this order. That gain is 7.6% of the cooled state's energy. In that state the Rh–Rh pairs at 7.33 Å that are opposed in this order have a mean cosine of +1.00, and the Rh–Rh pairs at 8.29 Å that are opposed in this order have a mean cosine of +1.00.", "In a classical Monte Carlo (UppASD) the cooled state orders at 279 K, against 401 K in mean field. Since that state isn't the collinear order that was calculated, neither of its temperatures is given as a value. Couplings from small turns may not hold so far from the calculated order, so they suggest only that turning some spins would lower it.", "The response is on a k-mesh of 1,323 points, with a smearing of 0.1 eV.", "A metal's distant couplings converge slowly. In our test on 142 metals of up to 16 atoms, by the force theorem, a k-mesh 1.5 times as fine, with the couplings faded out by 36 Å, changed the mean-field temperature by a median 1%. It changed those stiffnesses and magnon speeds that we would give as values by a median 3%, and one in ten by over 14%, and it reversed the order's stability against small turns in 9 of the metals."]}, "run_times": {"this_property": ["r²SCAN single point (5 atoms, 200 k-points, spin-polarised, light settings): 9 s on 4 vCPUs (AMD EPYC).", "r²SCAN single point with exchange couplings (5 atoms, 1,323 k-points, spin-polarised): 8.3 min on 8 vCPUs (Intel Xeon).", "UppASD, classical Heisenberg Monte Carlo temperature scan with the model's ground state (2 spins and 1,585 couplings per cell, supercells of some thousands of spins): 8.2 min on 4 vCPUs (AMD EPYC).", "Together these used 1.7 vCPU-hours."]}}